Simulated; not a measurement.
{"formula": "(H3O)Br·2H2O", "space_group": "P1", "property": "refractive index and optical absorption", "method": {"name": "r²SCAN+rVV10 by independent particles, moved to HSE06's gap, without excitons, local fields, phonons or spin–orbit coupling", "program": "dft", "known_error": "In our tests on three crystals of molecules or rare-gas atoms the refractive index was 6 to 9% too high, partly because their relaxed cells are denser than the measured ones."}, "notes": ["The onsets rest on HSE06's gap, which is too narrow in such crystals, and leave out excitons, which lower a real edge and so take back much of that error, or reverse it. In our two tests, that gap lay 0.3 and 0.4 eV above the measured edge of absorption.", "The remaining notes are on the crystal's structure and ground state.", "In a crystal of molecules, the gap in r²SCAN+rVV10 was typically 35 to 45% narrower than by G₀W₀ in our tests."], "caution": "Some of these results are doubtful; see the notes after them.", "structure": {"cell": {"a": 6.56, "b": 6.328, "c": 5.912, "alpha": 73.97, "beta": 89.39, "gamma": 73.37}, "sites": [["O", "1a", 0, 0, 0], ["O", "1a", -0.0438, 0.9881, 0.56], ["O", "1a", 0.3734, 0.7309, 0.0796], ["O", "1a", 0.3386, -0.037, 0.4797], ["O", "1a", 0.5844, 0.9997, 0.0839], ["O", "1a", 0.7234, 0.696, 0.6014], ["H", "1a", 0.2175, 0.8355, 0.0603], ["H", "1a", 0.1961, 0.9362, 0.5283], ["H", "1a", 0.3929, 0.6045, 0.2282], ["H", "1a", 0.3471, 0.1126, 0.5056], ["H", "1a", 0.4749, 0.8329, 0.0862], ["H", "1a", 0.522, 0.1413, 0.9568], ["H", "1a", 0.4755, 0.8361, 0.5456], ["H", "1a", 0.7707, 0.5959, 0.4991], ["H", "1a", 0.738, 0.9588, 0.0666], ["H", "1a", 0.7611, 0.599, 0.7655], ["H", "1a", 0.8749, 0.8778, 0.5619], ["H", "1a", 0.8898, 0.1314, 0.4354], ["H", "1a", 0.9842, 0.1506, 0.0268], ["H", "1a", 0.973, 0.0243, 0.8291], ["Br", "1a", 0.3695, 0.3947, 0.5991], ["Br", "1a", 0.894, 0.4607, 0.1561]], "relaxed_in": "r²SCAN+rVV10", "starting_structure": "a calculated one from the Alexandria database"}, "values": {"refractive_index_at_long_wavelengths": 1.57, "electronic_permittivity": 2.45, "refractive_index_at_589_nm": 1.58, "refractive_index_at_589_nm_by_polarisation": {"at 17° from a": 1.56, "at 29° from c": 1.59, "at 44° from b": 1.61}, "birefringence_at_long_wavelengths": 0.051, "birefringence_at_589_nm": 0.053, "abbe_number": 46, "onset_of_direct_absorption_at_1_per_μm_eV": 5.44, "onset_above_band_gap_eV": 0.1, "onset_of_direct_absorption_at_10_per_μm_eV": 6.49, "direct_absorption_at_589_nm_per_μm": 0, "efficiency_of_an_ideal_solar_cell_0.5_μm_thick_by_direct_absorption_percent": 0.0}, "ground_state": {"method": "r²SCAN+rVV10", "program": "dft", "energy_above_hull_meV_per_atom": 21, "magnetic_order": "none"}, "notes_on_the_results": {"notes": ["Every transition is moved up by 0.82 eV, which makes the least direct gap 5.34 eV, as in HSE06. That is also its band gap.", "The transition across r²SCAN+rVV10's least direct gap, at Γ, is allowed: its Kane energy 2|p|²/m is 1.31 eV, as a mean over polarisations.", "Some polarisation reaches 1 per μm at 5.35 eV, and at 5.99 eV all of them do, a spread of 0.64 eV. The first polarisation lies at 8° from a and the last nearly perpendicular to the ac plane, 88° apart.", "Up to 12 eV, the mean ε₂, smoothed by 0.1 eV, has a peak of 3.2 at 9.8 eV.", "Spin–orbit coupling, which is left out, narrows the band gap by 0.06 eV, and may move the onsets by as much.", "The remaining notes are on the crystal's structure and ground state.", "The crystal's relaxation moved far from the starting structure.", "The crystal lies 21 meV per atom above another structure of this formula, one from the Materials Project in space group Cc, made of separate Br, H₂O and H₅O₂ groups."]}, "run_times": {"this_property": ["HSE06 single point with band energies (22 atoms, 36 k-points, bands at 6 k-points): 21 s on 16 vCPUs (Intel Xeon).", "r²SCAN+rVV10 single point with independent-particle optics (22 atoms, 96 k-points, 48-point k-mesh for the optics, 87 bands, k·p interpolation between the k-points): 19 s on 16 vCPUs (Intel Xeon).", "r²SCAN+rVV10 single point with independent-particle optics (22 atoms, 96 k-points, 1 k-point for the optics, 37 empty bands): 21 s on 16 vCPUs (Intel Xeon).", "Together these used 16 vCPU-minutes."]}}